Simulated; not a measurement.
{"formula": "La3Rh8In", "space_group": "R3m", "property": "optical response and colour of a metal", "method": {"name": "r²SCAN", "program": "dft", "known_error": "In our tests on 21 metals, its reflectance near 633 nm missed the measured one by 4 percentage points in the median, but by 19 to 28 in copper, TiN and AuAl₂, and in an earlier test by 38 in VN."}, "notes": ["The spectrum is that of independent particles, without local fields or spin–orbit coupling. The free electrons' damping isn't calculated, but taken as 0.1 eV. The transitions between bands are smeared by 0.1 eV, and their lifetimes, which would smooth peaks and dips, are left out.", "A reflectance is a flat surface's at normal incidence, and the colour is that of its mirror reflection in daylight. They and ε are means over polarisations. The film is free-standing and has that mean ε, and the sunlight is AM1.5G. The sphere is far smaller than the wavelength, and a value for a range is a mean over photon energy.", "r²SCAN misplaces the f levels of La, so the transitions from or to them are unreliable.", "The lowest plasmon is taken as the first energy at which ε₁ rises through zero with an ε₂ under 2, or under 5 if that zero is sharp. The strongest peak of energy loss can lie far higher. Over 8 eV ε₁ often grazes zero, so the plasmon can be many eV wide, and another zero could have counted. Its energy hasn't been tested against measurement."], "structure": {"cell": {"a": 5.366, "c": 26.389}, "sites": [["La", "3a", 0, 0, 0], ["La", "3a", 0, 0, 0.127], ["La", "3a", 0, 0, 0.5055], ["Rh", "3a", 0, 0, 0.3143], ["Rh", "3a", 0, 0, 0.8146], ["Rh", "9b", 0.1663, 0.8337, 0.8999], ["Rh", "9b", 0.1679, 0.8321, 0.3965], ["In", "3a", 0, 0, 0.6286]], "relaxed_in": "r²SCAN", "starting_structure": "a calculated one from the Alexandria database"}, "values": {"unscreened_plasma_energy_of_free_electrons_eV": 3.03, "least_unscreened_plasma_energy_over_polarisations_eV": 2.66, "polarisation_of_plasmon_and_onset": "across c", "lowest_plasmon_eV": 10.37, "interband_onset_eV": null, "reflectance_percent": {"450 nm": 52, "550 nm": 60, "633 nm": 64, "650 nm": 65}, "permittivity_at_633_nm": {"ε1": -8.2, "ε2": 27}, "interband_ε2": {"0.5 eV": 83, "0.75 eV": 60, "1 eV": 54, "1.25 eV": 43, "1.5 eV": 39, "2 eV": 25, "3 eV": 16, "5 eV": 9.7}, "plasmonic_quality_−ε1/ε2_at_633_nm": 0.31, "colour_CIELAB": {"L*": 82, "a*": 1, "b*": 7, "C*": 7}, "sunlight_absorbed_by_an_opaque_piece_percent": 37, "daylight_through_a_10_nm_film_percent": 20, "width_of_hyperbolic_range_eV": 0.0, "absorption_of_a_small_sphere_in_water_um2_per_um3": {"400 to 700 nm": 14, "700 to 1350 nm": 3.5}, "mean_interband_ε2_from_800_to_2500_nm": 52}, "ground_state": {"method": "r²SCAN", "program": "dft", "energy_above_hull_meV_per_atom": 52, "magnetic_order": "none"}, "notes_on_the_results": {"notes": ["The free electrons' plasma energy is 3.03 eV (3.2 across c and 2.7 along c). The plasmon is given for light polarised across c, where the crystal conducts best. That polarisation's ε₁ first rises through zero at 0.87 eV, but with an ε₂ of 56 that is too damped to count as a plasmon. The lowest zero that is sharp, or has little loss, is the plasmon at 10.37 eV.", "For light polarised across c, the ε₂ of the transitions between bands is already over 1 at 0.3 eV, the lowest energy that is looked at, so no onset is given. A clear window, in which it stays under 1 just above the plasmon, is looked for only where the plasmon lies under 5 eV.", "At 633 nm, depending on the polarisation, it reflects 63% across c and 68% along c, a contrast of 5 points.", "The absorption of a small sphere of it in water has no strong, clear peak between 0.5 and 5 eV, but rises to 55 μm² per μm³ by 5 eV. The sphere's plasmon needs ε₁ near −3.5 and a small ε₂.", "From 1.32 eV to 1.58 eV, ε₁ is negative for one polarisation and positive for another, and that is the widest of several such stretches. But to count as hyperbolic it has to be larger in size than ε₂ in both, and no such range is 0.05 eV wide. Within that stretch it comes nearest at 1.48 eV, where ε is −7.5 + 40i across c and 2.8 + 39i along c."]}, "run_times": {"this_property": ["r²SCAN single point with independent-particle optics (12 atoms, 256 k-points, 234 bands, k·p interpolation between the k-points): 3.4 min on 4 vCPUs (AMD EPYC)."]}}